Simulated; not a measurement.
{"series": "Core levels after adsorption of O on the metals, nitrides and oxides that meet in selective deposition", "what_changes": "the surface", "about": "These values are gathered from the members' own records, and the series may have further members that aren't given here. A pair of members is compared in the methods that have both. The methods disagree on it if two put it in opposite orders, each by more than any stated margin, and it's otherwise too close to tell if one is within that margin. Signs are counted likewise. A percentage is null where the mean size is within the margin. Agreement between methods doesn't show that they're right.", "quantities": [{"quantity": "O 1s binding energy from the Fermi level, in eV", "methods_and_checks": ["Plane-wave PAW DFT in VASP 6.6.1, as the difference of total energies with and without a core hole, corrected on a surface for the hole's periodic images. Each functional takes the same structure, which r²SCAN+rVV10 in our DFT code relaxed, mostly from a learned potential's proposal. Each element's binding energies are tied to one measured line, so the functionals' agreement on their size shows little, and it's their changes between members that test them. The runs have a frozen core, and on our test molecules r²SCAN's 2p shifts of Al, Si, P and S were on average 6 to 7% larger than all-electron PySCF's, by up to 0.6 eV, and some metals' were off by as large a share or more. A small shift whose initial- and final-state parts nearly cancel can be off by a larger one. A member with unlike atoms of an element gives the sort that its note names. Unless the quantity names an element, that atom can be of another element from one member to the next, as the one that binds comes first. Outside metals each face has its own zero, its vacuum level, so a change of binding energy between faces includes that of their potentials, and spectra wouldn't show it as it stands. Members can differ in their site and coverage, and their own records have the known errors."], "members": [{"member": "bare Cu(111)", "note": "1s of O, bonded to 3 Cu of the surface", "r²SCAN": 528.68, "RPBE": 528.82, "PBEsol": 529.04}, {"member": "bare Co(0001)", "note": "1s of O, bonded to 3 Co of the surface", "r²SCAN": 529.2, "RPBE": 529.53, "PBEsol": 529.76}, {"member": "bare Ru(0001)", "note": "1s of O, bonded to 3 Ru of the surface", "r²SCAN": 530.32, "RPBE": 530.43, "PBEsol": 530.65}, {"member": "Ru(0001), with a quarter layer of O in hcp hollows (2×2)", "note": "1s of O, bonded to 3 Ru of the surface", "r²SCAN": 530.05, "RPBE": 530.18, "PBEsol": 530.4}, {"member": "bare W(110)", "note": "1s of O, bonded to 3 W of the surface; its sort is unchecked against measurements", "r²SCAN": 530.54, "RPBE": 530.62, "PBEsol": 530.8}, {"member": "bare TiN(100)", "note": "1s of O, bonded to Ti of the surface; its sort is unchecked against measurements", "r²SCAN": 528.96, "RPBE": 528.99, "PBEsol": 529.09}, {"member": "TiN(111), with a full layer of O in the places of the next N, and H on one O in three", "note": "1s of O, bonded to 3 Ti of the surface; its sort is unchecked against measurements", "r²SCAN": 530.72, "RPBE": 530.56, "PBEsol": 530.75}], "agreement": {"margin": 0.1, "all methods": {"on_each_member's_sign": {"agree": 7, "disagree": 0}, "on_each_pair's_order": {"agree": 18, "disagree": 0, "too_close_to_tell": 3}}, "RPBE against r²SCAN": {"on_each_member's_sign": {"agree": 7, "disagree": 0}, "on_each_pair's_order": {"agree": 20, "disagree": 0, "too_close_to_tell": 1}, "mean_difference": 0.0943, "mean_absolute_difference_as_percent_of_the_mean_size": 0.0, "mean_absolute_difference_in_changes_between_members_as_percent_of_their_mean_size": 16.7}, "PBEsol against r²SCAN": {"on_each_member's_sign": {"agree": 7, "disagree": 0}, "on_each_pair's_order": {"agree": 18, "disagree": 0, "too_close_to_tell": 3}, "mean_difference": 0.289, "mean_absolute_difference_as_percent_of_the_mean_size": 0.1, "mean_absolute_difference_in_changes_between_members_as_percent_of_their_mean_size": 20.6}}}, {"quantity": "shift from the substrate's own line, of a surface atom that the species has changed, in eV", "methods_and_checks": ["Plane-wave PAW DFT in VASP 6.6.1, as the difference of total energies with and without a core hole, corrected on a surface for the hole's periodic images. Each functional takes the same structure, which r²SCAN+rVV10 in our DFT code relaxed, mostly from a learned potential's proposal. Each element's binding energies are tied to one measured line, so the functionals' agreement on their size shows little, and it's their changes between members that test them. The runs have a frozen core, and on our test molecules r²SCAN's 2p shifts of Al, Si, P and S were on average 6 to 7% larger than all-electron PySCF's, by up to 0.6 eV, and some metals' were off by as large a share or more. A small shift whose initial- and final-state parts nearly cancel can be off by a larger one. A member with unlike atoms of an element gives the sort that its note names. Unless the quantity names an element, that atom can be of another element from one member to the next, as the one that binds comes first. Outside metals each face has its own zero, its vacuum level, so a change of binding energy between faces includes that of their potentials, and spectra wouldn't show it as it stands. Members can differ in their site and coverage, and their own records have the known errors."], "members": [{"member": "bare Cu(111)", "note": "2p3/2 of surface Cu bonded to 9 Cu, and to O of the species", "r²SCAN": -0.41, "RPBE": -0.39, "PBEsol": -0.38}, {"member": "bare Co(0001)", "note": "2p3/2 of surface Co bonded to 9 Co, and to O of the species; its own record has a doubt", "r²SCAN": 0.03, "RPBE": 0.02, "PBEsol": 0.0}, {"member": "bare Ru(0001)", "note": "3d5/2 of surface Ru bonded to 9 Ru, and to O of the species", "r²SCAN": -0.01, "RPBE": -0.03, "PBEsol": -0.01}, {"member": "Ru(0001), with a quarter layer of O in hcp hollows (2×2)", "note": "3d5/2 of surface Ru bonded to 9 Ru, and to O of the species", "r²SCAN": 0.1, "RPBE": 0.07, "PBEsol": 0.08}, {"member": "bare W(110)", "note": "4f7/2 of surface W bonded to 10 W, and to O of the species; its sort is unchecked against measurements", "r²SCAN": 0.11, "RPBE": 0.09, "PBEsol": 0.1}, {"member": "bare TiN(100)", "note": "2p3/2 of surface Ti bonded to 5 N, and to O of the species; its sort is unchecked against measurements", "r²SCAN": 0.35, "RPBE": 0.27, "PBEsol": 0.22}, {"member": "TiN(111), with a full layer of O in the places of the next N, and H on one O in three", "note": "2p3/2 of surface Ti bonded to 3 O, and to O of the species; its sort is unchecked against measurements", "r²SCAN": 1.38, "RPBE": 1.23, "PBEsol": 1.19}, {"member": "β-Si₃N₄(0001) with 6.0 NH₂ and 6.0 NH per nm²", "note": "1s of surface N bonded to 2 H and Si, and to O of the species; its sort is unchecked against measurements", "r²SCAN": 5.15, "HSE06": 5.15, "PBEsol": 4.99}, {"member": "hydroxylated α-Al₂O₃(0001), with 15.3 bridging OH per nm²", "note": "1s of surface O bonded to H and 2 Al, and to O of the species", "r²SCAN": 3.79, "HSE06": 3.77, "PBEsol": 3.77}, {"member": "hydroxylated monoclinic HfO₂(-111), with 2.3 terminal OH and 2.3 bridging OH per nm²", "note": "4f7/2 of surface Hf bonded to 6 O, and to O of the species; its sort is unchecked against measurements", "r²SCAN": 0.06, "HSE06": 0.08, "PBEsol": 0.05}, {"member": "amorphous SiO₂ with 4.1 OH per nm²", "note": "2p3/2 of surface Si bonded to 3 O, and to O of the species; its sort is unchecked against measurements", "r²SCAN": 0.11, "HSE06": 0.14, "PBEsol": 0.12}, {"member": "α-cristobalite SiO₂(101) with 4.9 single silanols per nm²", "note": "1s of surface O bonded to Si, and to O of the species; its own record has a doubt; its sort is unchecked against measurements. Its energy was slow to settle, probably as electrons drifted into a level that the hole pulls down, so every functional's value may include some or all of that transfer.", "HSE06": 1.16, "PBEsol": 1.07}, {"member": "amorphous SiO₂ with 4.1 Si–CH₃ per nm²", "note": "2p3/2 of surface Si bonded to 2 O and C, and to O of the species; its sort is unchecked against measurements", "r²SCAN": -0.71, "HSE06": -0.67, "PBEsol": -0.63}, {"member": "α-cristobalite SiO₂(101) with 2.4 OSiMe₃ and 2.4 OH per nm²", "note": "1s of surface O bonded to Si, and to O of the species; its own record has a doubt; its sort is unchecked against measurements. Its energy was slow to settle, probably as electrons drifted into a level that the hole pulls down, so every functional's value may include some or all of that transfer.", "HSE06": 1.16, "PBEsol": 0.97}]}, {"quantity": "O 1s binding energy from the clean face's vacuum level, in eV", "methods_and_checks": ["Plane-wave PAW DFT in VASP 6.6.1, as the difference of total energies with and without a core hole, corrected on a surface for the hole's periodic images. Each functional takes the same structure, which r²SCAN+rVV10 in our DFT code relaxed, mostly from a learned potential's proposal. Each element's binding energies are tied to one measured line, so the functionals' agreement on their size shows little, and it's their changes between members that test them. The runs have a frozen core, and on our test molecules r²SCAN's 2p shifts of Al, Si, P and S were on average 6 to 7% larger than all-electron PySCF's, by up to 0.6 eV, and some metals' were off by as large a share or more. A small shift whose initial- and final-state parts nearly cancel can be off by a larger one. A member with unlike atoms of an element gives the sort that its note names. Unless the quantity names an element, that atom can be of another element from one member to the next, as the one that binds comes first. Outside metals each face has its own zero, its vacuum level, so a change of binding energy between faces includes that of their potentials, and spectra wouldn't show it as it stands. Members can differ in their site and coverage, and their own records have the known errors."], "members": [{"member": "β-Si₃N₄(0001) with 6.0 NH₂ and 6.0 NH per nm²", "note": "1s of O, bonded to N of the surface; its sort is unchecked against measurements", "r²SCAN": 534.54, "HSE06": 534.52, "PBEsol": 534.62}, {"member": "hydroxylated α-Al₂O₃(0001), with 15.3 bridging OH per nm²", "note": "1s of O, bonded to O of the surface; its own record has a doubt. Its energy was slow to settle, probably as electrons drifted into a level that the hole pulls down, so every functional's value may include some or all of that transfer.", "HSE06": 535.29, "PBEsol": 535.08}, {"member": "hydroxylated monoclinic HfO₂(-111), with 2.3 terminal OH and 2.3 bridging OH per nm²", "note": "1s of O, bonded to O and 2 Hf of the surface; its own record has a doubt; its sort is unchecked against measurements. Its energy was slow to settle, probably as electrons drifted into a level that the hole pulls down, so every functional's value may include some or all of that transfer.", "r²SCAN": 537.43, "HSE06": 537.58, "PBEsol": 537.49}, {"member": "amorphous SiO₂ with 4.1 OH per nm²", "note": "1s of O, bonded to O and Si of the surface; its own record has a doubt; its sort is unchecked against measurements. Its energy was slow to settle, probably as electrons drifted into a level that the hole pulls down, so every functional's value may include some or all of that transfer.", "HSE06": 539.54, "PBEsol": 539.3}, {"member": "α-cristobalite SiO₂(101) with 4.9 single silanols per nm²", "note": "1s of O, bonded to O and Si of the surface; its own record has a doubt; its sort is unchecked against measurements. Its energy was slow to settle, probably as electrons drifted into a level that the hole pulls down, so every functional's value may include some or all of that transfer.", "HSE06": 539.0}, {"member": "amorphous SiO₂ with 4.1 Si–CH₃ per nm²", "note": "1s of O, bonded to O and Si of the surface; its own record has a doubt; its sort is unchecked against measurements. Its energy was slow to settle, probably as electrons drifted into a level that the hole pulls down, so every functional's value may include some or all of that transfer.", "HSE06": 538.23, "PBEsol": 538.17}, {"member": "α-cristobalite SiO₂(101) with 2.4 OSiMe₃ and 2.4 OH per nm²", "note": "1s of O, bonded to O and Si of the surface; its own record has a doubt; its sort is unchecked against measurements. Its energy was slow to settle, probably as electrons drifted into a level that the hole pulls down, so every functional's value may include some or all of that transfer.", "HSE06": 538.5}]}]}